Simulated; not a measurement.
{"material": "amorphous Si₅₆Mg₂₅Sc₁₉ oxide", "family": "silicate, aluminate and oxynitride glasses", "design": {"Al": 0, "Mg": 25, "Sr": 0, "La": 0, "Y": 0, "Sc": 19, "Ta": 0, "Ti": 0, "nitrogen": 0}, "nominal_atomic_percent": {"Si": 21.09, "Mg": 9.42, "Sc": 7.16, "O": 62.34}, "method": "A learned potential (a NEP fitted to r²SCAN) cooled 16 melts of about 400 atoms from 3898 K at 7 K/ps in LAMMPS. Anions were kept from pairing in the melts, and any percentage of N in the name is of the anions. The densities and neighbours are the potential's, at 300 K, over the 16 that stayed amorphous. The mean coordination counts the anions around a cation, which lie within 2.7 Å of Mg, 2.75 Å of Sc and 2.1 Å of Si. The neighbours are counted in the same way. The rest are means over small cells, which the potential quenched faster. r²SCAN in the DFT code relaxed the atoms without spin, in a cell whose volume the potential had set, and HSE06 was run on the result. A gap lies between a cell's highest filled and lowest empty levels at Γ, so tail and defect states count. The formation energy is from the elements' crystals and O₂ and N₂ molecules, with no correction. The quench is many orders of magnitude faster than any real melt's, and the glass has no hydrogen or pores, so a deposited film may be denser or lighter. This composition may crystallise or unmix when it is really melted.", "check_against_measurements": {"summary": "This method's density was compared with 56 measurements on bulk silicate, aluminate and oxynitride glasses, of which 23 were new after the potential's last refit. It was 4% low on average and 11% low at worst, in the only glass with Ta, and a change between two glasses was off by 3.7% (root mean square). Only one glass had Ti, and every one with nitrogen also had Mg, Sr, Sc, Y or La. The number density is the same quantity over the known mean mass, so it has the same errors. No deposited film was compared, and nor was any gap, formation energy or coordination number.", "properties": {"density": {"bar": "met", "least_change_taken_as_resolved": "8%"}, "number density": {"bar": "met", "least_change_taken_as_resolved": "8%"}}}, "density_g_per_cm3": {"mean": 2.68, "standard_error": 0.009}, "atoms_per_nm3": {"mean": 75.409, "standard_error": 0.249}, "mean_coordination": {"mean": 4.496, "standard_error": 0.007}, "formation_energy_ev_per_atom": {"mean": -3.064, "standard_error": 0.002}, "r2scan_gap_ev": {"mean": 4.55, "standard_error": 0.157}, "hse06_gap_ev": {"mean": 5.772, "standard_error": 0.117}, "each_glass_density_g_per_cm3": [2.714, 2.592, 2.698, 2.682, 2.681, 2.676, 2.604, 2.69, 2.716, 2.698, 2.711, 2.676, 2.673, 2.659, 2.729, 2.681], "neighbours": {"Mg": {"O": {"number": 4.783, "distance_angstrom": 2.088}}, "Sc": {"O": {"number": 5.57, "distance_angstrom": 2.145}}, "Si": {"O": {"number": 4.004, "distance_angstrom": 1.633}}}, "small_cells": {"asked": 6, "relaxed": 6, "with_hse06": 6, "whose_relaxation_ended_early": 0, "with_crystalline_order": 0}, "run_times": ["a learned potential's quench at 7 K/ps in LAMMPS, 4 melts to a run, 4 runs (398 to 401 atoms): 4,043 to 4,863 s each on 4 vCPUs (AMD EPYC).", "a learned potential's quench of 6 small cells in LAMMPS (80 atoms): 360 s on 4 vCPUs (AMD EPYC).", "r²SCAN relaxation, 6 runs (80 to 82 atoms): 22 to 75 s each on 16 vCPUs (AMD EPYC, Intel Xeon).", "r²SCAN single point, 6 runs (80 to 82 atoms): 11 to 32 s each on 16 vCPUs (AMD EPYC, Intel Xeon).", "HSE06 single point, 6 runs (80 to 82 atoms): 23 to 55 s each on 16 vCPUs (Intel Xeon)."]}